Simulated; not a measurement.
{"material": "amorphous Si₆₉Mg₃₁ oxide", "family": "silicate glasses and oxynitrides", "design": {"base": "Si", "second": "Mg", "second_percent": 31, "third": null, "third_percent": 0, "fourth": null, "fourth_percent": 0, "nitrogen": 0}, "nominal_atomic_percent": {"Mg": 11.52, "O": 62.83, "Si": 25.65}, "method": "One cell of this glass, which learned potentials quenched from the melt and DFT then relaxed. One cell's values scatter about the glass's. Springs kept the hot anions from pairing. So fast a quench leaves more disorder than a real glass has, and the composition may really crystallise or unmix. VASP then calculated the cells in r²SCAN+rVV10 at one k-point, without spin. A cell counts as relaxed if no force is over 0.15 eV/Å. A learned potential proposes how the ions follow a strain or a field, and directions in which it slides are pinned. That can leave one cell's modulus a fifth too high. The moduli are Voigt's averages, an upper bound. Neighbours are counted within 1.32 times the cation's usual distance to its three nearest anions, and their means are over the cations. The mean bond length averages each kind of bond's median. The formation energy is from the elements' crystals and molecules, whose runs had their own cutoff and k-meshes, with no correction. The electrons' responses are plain r²SCAN's. The spectrum is of independent electrons on a finer mesh, with the empty bands raised by HSE06's shift. Tauc's line is fitted where α is 30,000 to 200,000 per cm, and no gap is given where it ends well below the cells' lowest transitions. The index is at 633 nm, from ε∞ in a finite field, with that spectrum's dispersion.", "check_against_measurements": {"summary": "Against measurements on dense films and bulk glasses of oxides and oxynitrides, this method's mean error, and its root-mean-square error in a change, were: density 1% low and 5% (45 cases); Young's modulus 18% low and 21% (29 cases); index 1% high and 3% (34 cases); dielectric constant κ 3% low and 37% (76 cases); Tauc gap 13% low and 23% (31 cases, and 1 with no value). Over amorphous materials of all sorts, they were 1% high and 2% for 50 bond lengths, and 1% high and 13% for 53 coordination numbers. No formation energy or thermal conductivity was compared.", "properties": {"density": {"bar": "met", "least_change_taken_as_resolved": "12%"}, "Young's modulus": {"bar": "missed, with an error in a change of 21% (23% among films), against a bar of 11% and 64% for predicting no change", "least_change_taken_as_resolved": "26%"}, "refractive index": {"bar": "missed, with an error in a change of 4.1% among films, against a bar of 3.5% and 19% for predicting no change", "least_change_taken_as_resolved": "7%"}, "dielectric constant κ": {"bar": "missed, with an error in a change of 37% (45% among films), against a bar of 15% and 90% for predicting no change", "least_change_taken_as_resolved": "57%"}, "Tauc gap": {"bar": "missed, with an error in a change of 23%, against a bar of 9% and 39% for predicting no change", "least_change_taken_as_resolved": "26%"}, "mean bond length": {"bar": "missed, with an error in a change of 2.7% among films, against a bar of 2% and 22% for predicting no change", "least_change_taken_as_resolved": "4%"}, "mean coordination number": {"bar": "missed, with an error in a change of 13% (15% among films), against a bar of 10% and 69% for predicting no change", "least_change_taken_as_resolved": "17%"}}}, "atoms_in_the_cell": {"Mg": 12, "O": 64, "Si": 26}, "density_g_per_cm3": 2.435, "youngs_modulus_gpa": 68.151, "mean_coordination": 4.105, "mean_bond_length_angstrom": 1.749, "formation_energy_ev_per_atom": -2.968, "static_dielectric_constant": 5.353, "refractive_index": 1.517, "tauc_gap_ev": 6.201, "bulk_modulus_gpa": 54.784, "shear_modulus_gpa": 26.361, "electronic_dielectric_constant": 2.275, "hse06_gap_between_levels_at_gamma_ev": 5.618, "failures": [], "structure_from_the_learned_potential": {"cubic_cell_side_angstrom": 11.197, "positions_angstrom": {"Mg": [[10.668, 3.855, 8.197], [4.584, 6.848, 7.617], [9.748, 4.877, 0.448], [0.794, 7.715, 3.48], [8.852, 8.134, 1.208], [0.971, 3.513, 5.712], [8.571, 4.042, 5.526], [2.169, 7.476, 9.38], [2.388, 9.247, 6.96], [1.472, 5.626, 1.032], [7.273, 10.427, 10.475], [8.518, 1.812, 1.85]], "O": [[1.212, 2.234, 4.303], [5.64, 10.569, 2.291], [3.469, 6.078, 9.023], [0.129, 7.075, 5.34], [8.874, 7.609, 4.659], [5.247, 1.284, 4.049], [7.923, 9.224, 2.429], [0.449, 2.351, 7.329], [2.365, 5.788, 5.626], [11.018, 4.738, 1.953], [7.846, 8.491, 10.512], [6.783, 0.331, 5.914], [10.576, 3.937, 10.135], [9.191, 2.152, 9.011], [9.384, 10.815, 9.487], [5.688, 8.124, 8.792], [4.913, 5.395, 6.445], [0.761, 0.375, 9.168], [7.509, 6.357, 8.786], [2.03, 6.4, 2.758], [10.433, 4.179, 4.698], [3.209, 9.111, 8.857], [8.558, 6.196, 1.218], [6.437, 4.639, 1.469], [2.134, 4.62, 10.778], [8.971, 4.496, 7.46], [3.167, 0.059, 2.862], [7.223, 0.459, 8.467], [1.537, 9.414, 4.095], [3.411, 3.431, 8.704], [5.052, 10.459, 7.647], [8.736, 3.098, 0.416], [1.395, 7.589, 7.528], [10.249, 2.294, 2.791], [1.186, 7.371, 11.058], [10.538, 1.275, 11.11], [5.382, 10.251, 10.268], [7.788, 0.205, 0.897], [1.92, 9.355, 1.5], [6.045, 6.652, 10.979], [4.592, 10.012, 4.643], [10.802, 8.104, 1.828], [7.677, 0.653, 3.365], [3.99, 4.914, 3.935], [9.444, 7.171, 7.238], [7.573, 5.881, 5.995], [2.799, 1.177, 7.579], [4.232, 7.557, 3.686], [7.003, 6.245, 3.438], [10.452, 0.446, 4.631], [7.375, 2.732, 4.991], [3.239, 3.363, 6.088], [3.875, 8.171, 6.292], [4.187, 5.983, 1.511], [6.284, 8.082, 5.24], [9.517, 0.486, 6.991], [0.664, 0.236, 2.498], [5.229, 1.928, 7.359], [8.598, 4.21, 2.929], [0.535, 5.022, 7.126], [11.165, 9.772, 10.995], [0.886, 10.927, 6.709], [4.768, 4.397, 10.642], [10.173, 9.37, 6.025]], "Si": [[6.787, 1.339, 4.615], [9.763, 2.59, 10.501], [8.822, 0.701, 8.397], [4.706, 8.441, 4.955], [3.611, 6.219, 3.015], [10.243, 3.941, 3.12], [7.263, 10.631, 2.243], [9.946, 7.817, 5.842], [7.645, 5.357, 2.25], [10.567, 10.906, 6.023], [6.825, 7.454, 9.823], [8.36, 5.966, 7.473], [1.138, 6.358, 6.528], [4.758, 9.561, 9.009], [1.207, 1.011, 7.739], [3.719, 2.522, 7.437], [7.37, 7.007, 4.796], [3.369, 4.642, 9.801], [1.838, 10.335, 2.815], [10.836, 11.127, 10.244], [3.745, 4.868, 5.548], [0.686, 8.63, 0.739], [4.639, 11.097, 3.441], [5.345, 5.404, 0.539], [6.01, 0.503, 7.314], [0.165, 1.322, 3.584]]}}, "structure_relaxed_by_dft": {"cubic_cell_side_angstrom": 11.174, "positions_angstrom": {"Mg": [[10.662, 3.852, 8.182], [4.571, 6.83, 7.597], [9.722, 4.898, 0.436], [0.779, 7.696, 3.473], [8.829, 8.124, 1.209], [0.965, 3.498, 5.698], [8.574, 4.037, 5.517], [2.158, 7.453, 9.36], [2.383, 9.236, 6.963], [1.469, 5.592, 1.027], [7.269, 10.416, 10.453], [8.485, 1.817, 1.849]], "O": [[1.214, 2.228, 4.285], [5.636, 10.549, 2.297], [3.46, 6.061, 8.997], [0.134, 7.055, 5.326], [8.858, 7.572, 4.64], [5.235, 1.298, 4.047], [7.919, 9.199, 2.454], [0.442, 2.342, 7.311], [2.383, 5.796, 5.607], [10.994, 4.734, 1.939], [7.835, 8.479, 10.498], [6.778, 0.317, 5.896], [10.558, 3.952, 10.114], [9.177, 2.154, 8.999], [9.363, 10.795, 9.477], [5.678, 8.101, 8.772], [4.919, 5.381, 6.429], [0.773, 0.365, 9.154], [7.504, 6.334, 8.784], [2.015, 6.386, 2.75], [10.426, 4.178, 4.691], [3.199, 9.087, 8.851], [8.528, 6.194, 1.221], [6.414, 4.616, 1.469], [2.115, 4.595, 10.742], [8.964, 4.475, 7.447], [3.157, 0.066, 2.85], [7.205, 0.461, 8.452], [1.523, 9.396, 4.084], [3.4, 3.416, 8.673], [5.042, 10.429, 7.632], [8.715, 3.108, 0.423], [1.386, 7.58, 7.515], [10.217, 2.294, 2.784], [1.17, 7.338, 11.034], [10.524, 1.286, 11.092], [5.382, 10.223, 10.261], [7.787, 0.2, 0.9], [1.923, 9.323, 1.493], [6.03, 6.64, 10.963], [4.57, 10.007, 4.644], [10.774, 8.082, 1.83], [7.665, 0.662, 3.359], [3.994, 4.908, 3.911], [9.427, 7.149, 7.229], [7.554, 5.867, 5.988], [2.797, 1.163, 7.549], [4.221, 7.556, 3.672], [6.96, 6.234, 3.431], [10.425, 0.441, 4.612], [7.372, 2.733, 4.989], [3.232, 3.355, 6.059], [3.861, 8.152, 6.287], [4.175, 5.985, 1.498], [6.27, 8.074, 5.238], [9.492, 0.487, 6.975], [0.652, 0.231, 2.474], [5.225, 1.924, 7.328], [8.579, 4.214, 2.934], [0.556, 5.003, 7.104], [11.14, 9.749, 10.978], [0.875, 10.896, 6.694], [4.753, 4.378, 10.616], [10.134, 9.344, 6.013]], "Si": [[6.778, 1.342, 4.61], [9.748, 2.603, 10.486], [8.803, 0.706, 8.384], [4.691, 8.434, 4.95], [3.601, 6.217, 3.002], [10.224, 3.94, 3.111], [7.258, 10.606, 2.249], [9.924, 7.789, 5.83], [7.616, 5.347, 2.25], [10.535, 10.878, 6.004], [6.815, 7.438, 9.809], [8.341, 5.941, 7.463], [1.148, 6.347, 6.509], [4.749, 9.537, 9.001], [1.205, 1.004, 7.721], [3.713, 2.512, 7.406], [7.347, 6.99, 4.787], [3.358, 4.622, 9.771], [1.831, 10.314, 2.802], [10.818, 11.11, 10.231], [3.751, 4.858, 5.525], [0.682, 8.603, 0.738], [4.627, 11.088, 3.437], [5.331, 5.386, 0.534], [5.999, 0.494, 7.295], [0.16, 1.319, 3.565]]}}, "run_times": ["melt and quench on the learned potential PET-MAD-S 1.6 (with VASP's single points, to correct its pressure), 4 runs (100 to 102 atoms): 2,684 to 3,212 s each on 4 vCPUs (Intel Xeon).", "r²SCAN+rVV10 relaxation in VASP, 6 runs (100 to 102 atoms): 186 to 410 s each on 16 vCPUs (AMD EPYC, Intel Xeon).", "r²SCAN response to a field in VASP, 4 runs (100 to 102 atoms): 688 to 1,560 s each on 16 vCPUs (AMD EPYC, Intel Xeon).", "r²SCAN response to a field in VASP (again, by damped steps, as the Born charges had missed their sum rule), 2 runs (102 atoms): 2,142 to 2,446 s each on 16 vCPUs (AMD EPYC).", "r²SCAN+rVV10 force constants in VASP, 4 runs (100 to 102 atoms): 384 to 696 s each on 16 vCPUs (AMD EPYC, Intel Xeon).", "r²SCAN+rVV10 elastic constants in VASP, 6 runs (100 to 102 atoms): 637 to 1,221 s each on 16 vCPUs (AMD EPYC).", "HSE06 levels in VASP, 4 runs (100 to 102 atoms): 139 to 198 s each on 16 vCPUs (AMD EPYC, Intel Xeon).", "r²SCAN optical spectrum in VASP, 4 runs (100 to 102 atoms): 333 to 566 s each on 16 vCPUs (AMD EPYC, Intel Xeon).", "melt and quench on the learned potential PET-MAD-S 1.6, 2 runs (102 atoms): 3,602 to 6,885 s each on 4 vCPUs (AMD EPYC, Intel Xeon)."]}